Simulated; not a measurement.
{"formula": "Ca2N", "space_group": "R-3m", "property": "the elastic constants, and the bulk, shear and Young's moduli", "method": {"name": "small strains, starting from the crystal as relaxed in vdW-DF3-opt2", "program": "VASP 6.6.1", "run_in": "vdW-DF3-opt2", "as_run": ["VASP strained the relaxed crystal, in vdW-DF3-opt2."], "by_quantity": ["bulk modulus: vdW-DF3-opt2, Hill's mean"], "in_general": "The cell is strained slightly along each independent direction, its atoms are relaxed, and the elastic constants are read from the stresses, in the ground state's own method and magnetic order. The moduli are Hill's means for a dense polycrystal at 0 K. They say how a perfect crystal gives at first, and nothing of when it yields or breaks. Our DFT code, VASP or ABINIT gives the forces and stresses, and our own scripts fit the constants to them. Outside our DFT code they also relax the atoms, and they correct VASP's stress for its cutoff."}, "notes": ["VASP strained the relaxed crystal, in vdW-DF3-opt2."], "caution": "Some of these results are doubtful; see the notes after them.", "structure": {"cell": {"a": 3.565, "c": 18.939}, "sites": [["Ca", "6c", 0, 0, 0.2674], ["N", "3a", 0, 0, 0]], "relaxed_in": "vdW-DF3-opt2", "starting_structure": "a measured one from the Crystallography Open Database"}, "values": {"bulk_modulus_in_GPa": 37, "shear_modulus_in_GPa": 17, "Young's_modulus_in_GPa": 43}, "notes_on_the_results": {"notes": ["Elastic constants in GPa (atoms relaxed under strains of about 2%, x along a and y in the plane of a and b): C₁₁ = 106, C₁₂ = 29.1, C₁₃ = 6.9, C₃₃ = 58.5, C₄₄ = 4.1, C₁₄ = −1.4.", "A polycrystal, by Hill's mean: bulk modulus 37.1 GPa, shear modulus 16.6 GPa, Young's modulus 43.3 GPa, Poisson's ratio 0.31. The crystal is so anisotropic that the mean is only a rough guide, since Reuss's and Voigt's bounds put the shear modulus between 8.7 and 24.4 GPa."]}, "run_times": {"this_calculation": ["The learned potential PET-OMat, finite-difference Hessian to precondition DFT's relaxation, 4 runs (3 atoms): 10 s each on 4 vCPUs (AMD EPYC), summing to 40 s.", "VASP, vdW-DF3-opt2 relaxation in a fixed cell for the elastic constants, 4 runs (3 atoms, 21×21×21 k-mesh, 3 steps): 31 to 40 min each on 16 vCPUs, summing to 2.5 h.", "Together these used 40 vCPU-hours."]}}